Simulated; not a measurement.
{"formula": "CeCo9Ga4", "space_group": "I4/mcm", "property": "magnetic ground state among collinear orders", "method": {"name": "r²SCAN", "program": "dft", "known_error": "On compounds of Ce, Yb and the actinides in our tests, it told rightly whether a magnet has a net moment or is an antiferromagnet in 29 of 41, and gave moments to 30 of 43 that have no magnetic order. Its competing phases and elements may have used any of our builds. Put on one zero, their energies agreed within 0.13 meV per atom in nine of ten, but about one magnetic run in fifty ended in another state."}, "notes": ["The moments are spins alone, and a site's is that within a sphere whose radius is about 0.4 of its atom's shortest bond.", "A label such as Co1 counts that element's sites, in the structure's order.", "Moments that are too large can reverse the polarisation's sign, as they do in iron.", "r²SCAN leaves the 4f electron of trivalent Ce at the Fermi level, which can make an insulator a metal. A partly filled 4f shell has several states in r²SCAN, and a calculation can end in one that is up to 0.1 eV per atom above the lowest. r²SCAN puts the magnetic metals Cr, Fe and Co too low in energy beside many of their compounds, so one that has been made can seem unstable, most of all where that element is among its competing phases.", "In our tests r²SCAN made most magnetic metals' net moments too large, a few by over half. A weak moment can be several times too large, and even a large one may not be real.", "The moment on Ce is the spin alone, without the orbital moment, which opposes the spin and is usually larger."], "caution": "Some of these results are doubtful; see the notes after them.", "values": {"magnetic_order": "ferrimagnetic", "kind_of_order_is_decided_in_this_method": true, "net_moment_μB_per_formula_unit": 13.11, "magnetisation_T": 0.82, "site_moments_μB": {"Ce": -0.91, "Co1": 1.93, "Co2": 1.83, "Co3": 1.55, "Ga": -0.05}, "spin_polarisation_at_fermi_level_percent": -52, "list_of_orders": [{"order": "the ground state's order (spins opposed in none of the Co2–Co2 pairs at 2.34 Å, none of the Co1–Co3 pairs at 2.37 Å, none of the Co1–Co2 pairs at 2.47 Å, none of the Co3–Co3 pairs at 2.51 Å, none of the Ce–Ce pairs at 5.68 Å and all of the Ce–Co2 pairs at 3.33 Å)", "energy_meV_per_magnetic_atom": -2.9}, {"order": "spins opposed in none of the Co2–Co2 pairs at 2.34 Å, half of the Co1–Co3 pairs at 2.37 Å, half of the Co1–Co2 pairs at 2.47 Å, none of the Co3–Co3 pairs at 2.51 Å, none of the Ce–Ce pairs at 5.68 Å and all of the Ce–Co2 pairs at 3.33 Å", "energy_meV_per_magnetic_atom": 24}, {"order": "spins opposed in none of the Co2–Co2 pairs at 2.34 Å, none of the Co1–Co3 pairs at 2.37 Å, none of the Co1–Co2 pairs at 2.47 Å, 2/3 of the Co3–Co3 pairs at 2.51 Å, none of the Ce–Ce pairs at 5.68 Å and half of the Ce–Co2 pairs at 3.33 Å", "energy_meV_per_magnetic_atom": 26}, {"order": "spins opposed in all of the Co2–Co2 pairs at 2.34 Å, none of the Co1–Co3 pairs at 2.37 Å, none of the Co1–Co2 pairs at 2.47 Å, 2/3 of the Co3–Co3 pairs at 2.51 Å, all of the Ce–Ce pairs at 5.68 Å and half of the Ce–Co2 pairs at 3.33 Å", "energy_meV_per_magnetic_atom": 112}]}, "structure": {"cell": {"a": 8.035, "c": 11.568}, "sites": [["Ce", "4a", 0, 0, 0.25], ["Co", "4d", 0, 0.5, 0], ["Co", "16k", 0.0583, 0.1977, 0], ["Co", "16l", 0.1105, 0.6105, 0.3262], ["Ga", "16l", 0.183, 0.683, 0.1268]], "relaxed_in": "r²SCAN", "starting_structure": "a calculated one from the Materials Project"}, "ground_state": {"method": "r²SCAN", "program": "dft", "energy_above_hull_meV_per_atom": 43}, "notes_on_the_results": {"notes": ["By their coarse meshes of k-points, the list's energies can be several meV off.", "The polarisation is averaged over about 0.1 eV, and is negative since it favours the minority spin.", "Spins are parallel out to 3.31 Å, and opposed in all of the Ce–Co2 pairs at 3.33 Å and in all of the Ce–Co3 pairs at 3.37 Å.", "This is the lowest state found from 83 collinear starts. The list's distances and energies, per Ce or Co atom, are from rougher runs with fewer k-points, on the structure relaxed from parallel spins. With the two compared states relaxed and with the full k-points, the lowest of them no longer lies lower. Some spins of a parallel start turned over by themselves, so there is no relaxed parallel state to compare with. The list leaves out further states, from +26 up."]}}